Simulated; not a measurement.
{"series": "Selective deposition: each precursor, with no inhibitor, on two surfaces. The first is Ge(100)-(2×1), with one H on each dimer atom, and the second is amorphous SiO₂ with 4.1 OH per nm²", "what_changes": "the precursor", "about": "These values are gathered from the members' own records, and the series may have further members that aren't given here. A pair of members is compared in the methods that have both. The methods disagree on it if two put it in opposite orders, each by more than any stated margin, and it's otherwise too close to tell if one is within that margin. Signs are counted likewise. A percentage is null where the mean size is within the margin. Agreement between methods doesn't show that they're right.", "quantities": [{"quantity": "log₁₀ of the precursor's uptake on the first surface over that on the second, at 250 °C", "methods_and_checks": ["Plane-wave PAW DFT, on periodic slabs. Learned potentials quenched any glass and proposed the poses and paths, and r²SCAN+rVV10 refined the lowest, so it gives the structures, bond lengths and charges. The other functionals' energies are single points on those structures, with hybrids only where the slab has a gap. A lower pose or path may exist, and only a few sorts of first reaction were searched. Rates are by transition-state theory, with the precursor at 10 Pa, and some vibrations only estimated. They can't exceed the collisions, so methods that reach that limit agree whatever their barriers. The precursor's uptake is how often an empty site gains it for at least a second. Where the bound molecule stays that long, every collision is assumed to count, less any that a calculated saddle before that state turns back. Otherwise it's the collisions times the chance of its likeliest reaction that leaves its central atom there. It has a range where a product can fall back or carry that atom off, or where the whole molecule, if it ignored its neighbours, would fill most sites but leaves within a second, as the further step that uses that state up takes a second or no time. Where r²SCAN+rVV10 has a by-product leave within that second, its calculated exit is the further step, and gives no range. A method that gives a member such a range has no value for it, so the tallies leave it out, and can overstate the agreement. An H that splits off on a metal is assumed not to return. rev-vdW-DF2 and optB88-vdW are close kin, so their agreement shows little. A star marks what is bound to the surface, and ·H a molecule or ligand that has taken up a hydrogen. This method's transition states missed our check against measurements: r²SCAN+rVV10 put 18 of 19, mostly of small molecules on silicon and metals, lower against the gas than experiments do, and was off by 0.38 eV on average (76% of their mean size, or 3.7 decades in a rate at 250 °C), and rev-vdW-DF2 by 0.30 eV (59%). A second check judged r²SCAN+rVV10's mean errors by pass marks that we fixed beforehand. Its measurements are mostly of small molecules, and its desorptions mostly of weakly bound ones, near 200 K. The 55 free-energy barriers to desorption from metals were 22% off, mostly too high, which passes, but is no better than guessing one value for all (rev-vdW-DF2 was 30% off, mostly too low, and misses). Without Au and Ag r²SCAN+rVV10's error is 32%, which would miss. The 31 on bare oxides and graphite were 18% off, which passes (rev-vdW-DF2 was 29% off, and misses). The 20 prefactors of desorption were 1.5 decades off, mostly too high, which only just passes, but is no better than guessing one value for all. The 16 free-energy barriers to a first reaction on metals were 26% off, mostly too low, which misses (rev-vdW-DF2 was 26% off, mostly too low, and misses). The 14 free-energy barriers to a layer's decomposition on metals were 51% off, mostly too high, which misses, and is no better than guessing one value for all (rev-vdW-DF2 was 50% off, and misses). The worst was four times too high, in a perfect layer that left its fragments no free site, and 3 more layers gave no value. The 10 chances that a precursor reacts at a collision were 4.2 decades off, too high in 8, which misses, and is no better than guessing one value for all (rev-vdW-DF2 was 4.0 decades off, too high in 8, and misses). About half of those references are our estimates from the dose that saturates a face, whereas the calculation is for its best site. The 12 chances that H₂ or CH₄ reacts at a collision with a metal were 1.6 decades off, too high in 12, which passes (rev-vdW-DF2 was 1.0 decades off, too high in 10, and passes). The 43 full layers' densities were 27% off, which misses. On metals the outcome was right for 42 of 43 molecules that react on heating, and 18 of 27 that leave whole, which misses. Another 5 of its slowest cases hadn't ended. No rate was checked for a precursor of Mo, Ru or Hf, on a native oxide, or for any precursor on a layer. Such calculations failed our test of whether they predict a measured selectivity. A kinetic rule, which we fixed beforehand, turned their energies into a call of growth on one surface, on the other, or with no selectivity. It was right for 22 of 50 published cases (44%), where always saying “no selectivity” is right for 25. Of the 25 selective cases it got 6 and had 3 backwards, and it called 9 of the other 25 selective. Where all the functionals agreed it was right for 19 of 38. On 24 further cases it got 11, as does that same guess. This tests the slabs, the energies and that rule together, and says nothing of any one energy's accuracy. The simpler comparisons of rates that are given here weren't tested themselves, and neither they nor the methods' agreement should be read as a forecast of whether or where a film grows. Each surface is one small, ideal patch, which is taken to stay as it is. A rate is that of the most reactive site that was found, however scarce, so a face with few such sites can seem as reactive as one with many. Steps, grain boundaries, dirt, later reactions, the precursor's decomposition in the gas and the growth of nuclei are left out, so a ratio of first steps' rates isn't a film's selectivity. Our H-terminated Ge(100) is taken to keep all its H, but a dimer's loss of H₂ costs only 1.3 eV on average in r²SCAN+rVV10. So a hot face has some bare dimers, whose reactions are left out, and can outweigh those that are given."], "members": [{"member": "AsH₃ [arsine]", "note": "By r²SCAN+rVV10, on H-terminated Ge the precursor is taken up by reacting (Ge–H* + AsH₃ → Ge–AsH₂* + H₂), at under 10^-10 s⁻¹. On H-terminated Ge that reaction may have an easier way than the one that is given, so the rate may be too low. On H-terminated Ge every H is taken to stay, but some may leave as H₂ at this temperature, and the uptake at the freed atoms, which is left out, could be far faster and so overturn any lead of the other face's. On SiO₂ the precursor is taken up by reacting (AsH₃ → AsH₂* + H*, with the H going to the face's O, opening one of the face's Si–O bonds), at under 10^-10 s⁻¹. Its calculated uptake is at least tenfold faster on H-terminated Ge by r²SCAN+rVV10, rev-vdW-DF2, optB88-vdW and HSE06-D3(BJ), but within tenfold on the two by ωB97M-V. It's under 10^-4 s⁻¹ on both by all 5 methods. Its reaction on H-terminated Ge has these doubts. Another proposed path, which might be lower, came to nothing in DFT."}, {"member": "BCl₃ [boron trichloride]", "note": "By r²SCAN+rVV10, on H-terminated Ge the precursor is taken up by reacting (Ge–H* + BCl₃ → Ge–BCl₂* + HCl), at under 10^-10 s⁻¹, or at about 10^-2 s⁻¹ if the product of another path (Ge–H* + BCl₃ → Ge–Cl* + BHCl₂), which can fall back or desorb, is used up at once. On H-terminated Ge every H is taken to stay, but some may leave as H₂ at this temperature, and the uptake at the freed atoms, which is left out, could be far faster and so overturn any lead of the other face's. On H-terminated Ge the precursor also reacts and leaves again (Ge–H* + BCl₃ → Ge–Cl* + BHCl₂), at about 10^-2 s⁻¹, which doesn't deposit its central atom but changes the face. On SiO₂ the precursor is taken up by reacting (O–H* + BCl₃ → O–BCl₂* + HCl), at about 10^4 s⁻¹. Its calculated uptake is at least tenfold faster on SiO₂ by all 5 methods."}, {"member": "B₂H₆ [diborane]", "note": "By r²SCAN+rVV10, on H-terminated Ge the precursor is taken up by reacting (Ge–H* + B₂H₆ → Ge–B₂H₅* + H₂), at about 10^-9 s⁻¹. On H-terminated Ge part of that reaction's way has no calculated top, so the rate may be too high. On H-terminated Ge that reaction may have an easier way than the one that is given, so the rate may be too low. On H-terminated Ge every H is taken to stay, but some may leave as H₂ at this temperature, and the uptake at the freed atoms, which is left out, could be far faster and so overturn any lead of the other face's. On SiO₂ the precursor is taken up by reacting (O–H* + B₂H₆ → O–BH₂* + BH₃* + H₂, with further changes of bonds), at about 10^-5 s⁻¹. Its calculated uptake is at least tenfold faster on SiO₂ by all 5 methods. It's under 10^-4 s⁻¹ on both by all 5 methods. Its reaction on H-terminated Ge has these doubts. A stretch of its way has no located saddle, and a higher one may lie there. Its saddle is very loose, or another motion's. Its reaction on SiO₂ has these doubts. Bonds other than its own changed too, and the energies include that.", "r²SCAN+rVV10": -4.5, "rev-vdW-DF2": -4.1, "optB88-vdW": -4.7, "HSE06-D3(BJ)": -3.7, "ωB97M-V": -5.2}, {"member": "GeH₄ [germane]", "note": "By r²SCAN+rVV10, on H-terminated Ge the precursor is taken up by reacting (Ge–H* + GeH₄ → Ge–GeH₃* + H₂), at under 10^-10 s⁻¹. On H-terminated Ge every H is taken to stay, but some may leave as H₂ at this temperature, and the uptake at the freed atoms, which is left out, could be far faster and so overturn any lead of the other face's. On SiO₂ the precursor is taken up by reacting (O–H* + GeH₄ → O–GeH₃* + H₂), at under 10^-10 s⁻¹. Its calculated uptake is at least tenfold faster on SiO₂ by r²SCAN+rVV10 and ωB97M-V, but within tenfold on the two by rev-vdW-DF2, optB88-vdW and HSE06-D3(BJ). It's under 10^-4 s⁻¹ on both by all 5 methods.", "r²SCAN+rVV10": -1.4, "rev-vdW-DF2": 0.1, "optB88-vdW": -0.2, "HSE06-D3(BJ)": -0.4, "ωB97M-V": -4.7}, {"member": "Ge₂H₆ [digermane]", "note": "By r²SCAN+rVV10, on H-terminated Ge the precursor is taken up by reacting (Ge–H* + Ge₂H₆ → Ge–GeH₂(GeH₃)* + H₂), at under 10^-10 s⁻¹. On H-terminated Ge that reaction may have an easier way than the one that is given, so the rate may be too low. On H-terminated Ge every H is taken to stay, but some may leave as H₂ at this temperature, and the uptake at the freed atoms, which is left out, could be far faster and so overturn any lead of the other face's. On SiO₂ the precursor is taken up by reacting (O–H* + Ge₂H₆ → O–GeH₂(GeH₃)* + H₂), at under 10^-10 s⁻¹. Its calculated uptake is at least tenfold faster on SiO₂ by r²SCAN+rVV10 and ωB97M-V, but within tenfold on the two by rev-vdW-DF2, optB88-vdW and HSE06-D3(BJ). It's under 10^-4 s⁻¹ on both by all 5 methods. Its reaction on H-terminated Ge has these doubts. Another proposed path, which might be lower, came to nothing in DFT.", "r²SCAN+rVV10": -1.4, "rev-vdW-DF2": 0.1, "optB88-vdW": -0.4, "HSE06-D3(BJ)": 0.3, "ωB97M-V": -4.0}, {"member": "HfCl₄ [hafnium tetrachloride]", "note": "By r²SCAN+rVV10, on H-terminated Ge the precursor is taken up by reacting (Ge–H* + HfCl₄ → Ge–HfCl₃* + HCl), at about 10^-9 s⁻¹, or at about 10^-7 s⁻¹ if the product of another path (Ge–H* + HfCl₄ → Ge–Cl* + HfHCl₃), which can fall back or desorb, is used up at once. On H-terminated Ge every H is taken to stay, but some may leave as H₂ at this temperature, and the uptake at the freed atoms, which is left out, could be far faster and so overturn any lead of the other face's. On SiO₂ the precursor is taken up by reacting (O–H* + HfCl₄ → O–HfCl₃* + HCl), at about 10^4 s⁻¹. Its calculated uptake is at least tenfold faster on SiO₂ by all 5 methods."}, {"member": "Mo(CO)₆ [hexacarbonylmolybdenum]", "note": "By r²SCAN+rVV10, on H-terminated Ge the precursor is taken up by reacting (Mo(CO)₆ → Mo(CO)₅* + CO), at about 10^-9 s⁻¹. On H-terminated Ge every H is taken to stay, but some may leave as H₂ at this temperature, and the uptake at the freed atoms, which is left out, could be far faster and so overturn any lead of the other face's. On SiO₂ the precursor is taken up by reacting (Mo(CO)₆ → Mo(CO)₅* + CO), at about 10^-5 s⁻¹. Its calculated uptake is at least tenfold faster on SiO₂ by all 5 methods. It's under 10^-4 s⁻¹ on both by r²SCAN+rVV10 and rev-vdW-DF2.", "r²SCAN+rVV10": -3.8, "rev-vdW-DF2": -3.1, "optB88-vdW": -4.6, "HSE06-D3(BJ)": -3.2, "ωB97M-V": -4.0}, {"member": "MoCl₅ [molybdenum pentachloride]", "note": "By r²SCAN+rVV10, on H-terminated Ge the precursor is taken up by reacting (Ge–H* + MoCl₅ → Ge–MoCl₄* + HCl), at about 10^3 s⁻¹. On H-terminated Ge the precursor also reacts and leaves again (Ge–H* + MoCl₅ → Ge–Cl* + MoHCl₄), at about 10^1 s⁻¹, which doesn't deposit its central atom but changes the face. On SiO₂ the precursor is taken up by reacting (O–H* + MoCl₅ → O–MoCl₄* + HCl), at about 10^3 s⁻¹. Its calculated uptake is within tenfold on the two by all 4 methods. It's over 1 s⁻¹ on both by all 4 methods. Its binding on H-terminated Ge has these doubts. In r²SCAN+rVV10 both the bound molecule and the face have gained spin, so an electron has probably moved between them, and the binding includes that. D3's coefficients for Mo switch near these structures, by a step of about 0.09 eV for each such atom, so HSE06-D3(BJ)'s values are less sure. Its reaction on SiO₂ has these doubts. Another proposed path, which might be lower, came to nothing in DFT.", "r²SCAN+rVV10": 0.1, "rev-vdW-DF2": 0.9, "optB88-vdW": 0.0, "HSE06-D3(BJ)": 0.3}, {"member": "MoOCl₄ [tetrachlorooxomolybdenum]", "note": "By r²SCAN+rVV10, on H-terminated Ge the precursor is taken up by reacting (Ge–H* + MoOCl₄ → Ge–MoOCl₃* + HCl), at about 10^-1 s⁻¹. On H-terminated Ge that reaction may have an easier way than the one that is given, so the rate may be too low. On H-terminated Ge every H is taken to stay, but some may leave as H₂ at this temperature, and the uptake at the freed atoms, which is left out, could be far faster and so overturn any lead of the other face's. On H-terminated Ge the precursor also reacts and leaves again (Ge–H* + MoOCl₄ → Ge–Cl* + MoHOCl₃), at about 10^0 s⁻¹, which doesn't deposit its central atom but changes the face. On SiO₂ the precursor is taken up by reacting (O–H* + MoOCl₄ → O–MoOCl₃* + HCl), at about 10^1 s⁻¹. On SiO₂ that reaction may have an easier way than the one that is given, so the rate may be too low. Its calculated uptake is at least tenfold faster on SiO₂ by r²SCAN+rVV10, but left undecided between the two by rev-vdW-DF2, optB88-vdW and HSE06-D3(BJ). It's over 1 s⁻¹ on both by optB88-vdW and HSE06-D3(BJ). Its binding on H-terminated Ge has these doubts. In r²SCAN+rVV10 both the bound molecule and the face have gained spin, so an electron has probably moved between them, and the binding includes that. D3's coefficients for Mo switch near these structures, by a step of about 0.10 eV for each such atom, so HSE06-D3(BJ)'s values are less sure. Its reaction on H-terminated Ge has these doubts. Its reaction on SiO₂ has these doubts. Its top is that of an earlier step, on the one way that DFT traced back from its path's start, and another way might be lower.", "r²SCAN+rVV10": -2.0}, {"member": "PCl₃ [phosphorus trichloride]", "note": "By r²SCAN+rVV10, on H-terminated Ge the precursor is taken up by reacting (PCl₃ → PCl₂* + Cl*), at under 10^-10 s⁻¹, or at about 10^-8 s⁻¹ if the product of another path (Ge–H* + PCl₃ → Ge–Cl* + PHCl₂), which can fall back or desorb, is used up at once. On H-terminated Ge the top is approximate, so the rate is rough. On H-terminated Ge part of that reaction's way has no calculated top, so the rate may be too high. On H-terminated Ge every H is taken to stay, but some may leave as H₂ at this temperature, and the uptake at the freed atoms, which is left out, could be far faster and so overturn any lead of the other face's. On SiO₂ the precursor is taken up by reacting (O–H* + PCl₃ → O–PCl₂* + HCl), at about 10^-8 s⁻¹. Its calculated uptake is left undecided between the two by all 4 methods. It's under 10^-4 s⁻¹ on both by all 4 methods. Its reaction on H-terminated Ge has these doubts. Its top is the highest structure on the lowest way through all that DFT's search calculated, and may be no true saddle. Its reaction energy is that of a lower form of the product, to which no way was calculated."}, {"member": "PH₂(tBu) [(tert-butyl)phosphine]", "note": "By r²SCAN+rVV10, on H-terminated Ge the precursor is taken up by reacting (PH₂(tBu) → PH(tBu)* + H*), at under 10^-10 s⁻¹, or at about 10^-8 s⁻¹ if that product, which can fall back, is used up at once. On H-terminated Ge every H is taken to stay, but some may leave as H₂ at this temperature, and the uptake at the freed atoms, which is left out, could be far faster and so overturn any lead of the other face's. On SiO₂ the precursor is taken up by reacting (PH₂(tBu) → C₄H₁₀P* + H*, by P–H scission, with the H going to the face's O, opening one of the face's Si–O bonds), at under 10^-10 s⁻¹. On SiO₂ that reaction may have an easier way than the one that is given, so the rate may be too low. On SiO₂ a reaction whose path wasn't found could be faster. Its calculated uptake is at least tenfold faster on H-terminated Ge by all 5 methods. It's under 10^-4 s⁻¹ on both by all 5 methods. Its reaction on SiO₂ has these doubts. Another proposed path, which might be lower, came to nothing in DFT. A path with a saddle 0.29 eV lower was passed over, for its poorer product or its other stages."}, {"member": "PH₃ [phosphine]", "note": "By r²SCAN+rVV10, on H-terminated Ge the precursor is taken up by reacting (PH₃ → PH₂* + H*), at under 10^-10 s⁻¹. On H-terminated Ge every H is taken to stay, but some may leave as H₂ at this temperature, and the uptake at the freed atoms, which is left out, could be far faster and so overturn any lead of the other face's. On SiO₂ the precursor is taken up by reacting (PH₃ → PH₂* + H*, with the H going to the face's O, opening one of the face's Si–O bonds), at under 10^-10 s⁻¹. Its calculated uptake is at least tenfold faster on H-terminated Ge by all 5 methods. It's under 10^-4 s⁻¹ on both by all 5 methods.", "ωB97M-V": 7.2}, {"member": "Ru(tmm)(CO)₃ [tricarbonyl(trimethylenemethane)ruthenium]", "note": "By r²SCAN+rVV10, on H-terminated Ge the precursor is taken up by reacting (Ge–H* + Ru(tmm)(CO)₃ → Ge–Ru(CO)₃(tmm·H)*), at about 10^-10 s⁻¹. On H-terminated Ge every H is taken to stay, but some may leave as H₂ at this temperature, and the uptake at the freed atoms, which is left out, could be far faster and so overturn any lead of the other face's. On SiO₂ the precursor is taken up by reacting (O–H* + Ru(tmm)(CO)₃ → O–Ru(CO)₃(tmm·H)*), at about 10^-4 s⁻¹. Its calculated uptake is at least tenfold faster on SiO₂ by all 4 methods. Its reaction on H-terminated Ge has these doubts. Its reaction energy is that of a lower form of the product, to which no way was calculated. Its reaction on SiO₂ has these doubts. Its reaction energy is that of a lower form of the product, to which no way was calculated.", "r²SCAN+rVV10": -6.0}, {"member": "RuO₄ [ruthenium tetroxide]", "note": "By r²SCAN+rVV10, on H-terminated Ge the precursor is taken up by reacting (Ge–H* + RuO₄ → Ge–(RuO₄·H)*), at about 10^4 s⁻¹. On SiO₂ the precursor is taken up by reacting (O–H* + RuO₄ → O–RuO₃(OH)*), at under 10^-10 s⁻¹, or at about 10^-6 s⁻¹ if that product, which can fall back, is used up at once. Its calculated uptake is at least tenfold faster on H-terminated Ge by all 4 methods. Its binding on H-terminated Ge has these doubts. In r²SCAN+rVV10 the bound molecule closes the slab's gap, so part of an electron has probably moved between them, and the binding may depend more than usual on the cell and the functional. Its reaction on H-terminated Ge has these doubts. Another proposed path, which might be lower, came to nothing in DFT. Its reaction energy is that of a lower form of the product, to which no way was calculated."}, {"member": "SiCl₄ [silicon tetrachloride]", "note": "By r²SCAN+rVV10, on H-terminated Ge the precursor is taken up by reacting (Ge–H* + SiCl₄ → Ge–SiCl₃* + HCl), at under 10^-10 s⁻¹. On H-terminated Ge every H is taken to stay, but some may leave as H₂ at this temperature, and the uptake at the freed atoms, which is left out, could be far faster and so overturn any lead of the other face's. On SiO₂ the precursor is taken up by reacting (O–H* + SiCl₄ → O–SiCl₃* + HCl), at very roughly 10^-5 s⁻¹. On SiO₂ the top is approximate, so the rate is rough. Its calculated uptake is at least tenfold faster on SiO₂ by all 5 methods. It's under 10^-4 s⁻¹ on both by all 5 methods. Its reaction on SiO₂ has these doubts. Its top is a saddle that a separate search of ours found, and wasn't converged again here."}, {"member": "SiHCl₃ [trichlorosilane]", "note": "By r²SCAN+rVV10, on H-terminated Ge the precursor is taken up by reacting (Ge–H* + SiHCl₃ → Ge–SiHCl₂* + HCl), at under 10^-10 s⁻¹. On H-terminated Ge every H is taken to stay, but some may leave as H₂ at this temperature, and the uptake at the freed atoms, which is left out, could be far faster and so overturn any lead of the other face's. On SiO₂ the precursor is taken up by reacting (O–H* + SiHCl₃ → O–SiHCl₂* + HCl), at about 10^-4 s⁻¹. On SiO₂ that reaction may have an easier way than the one that is given, so the rate may be too low. Its calculated uptake is at least tenfold faster on SiO₂ by all 4 methods. It's under 10^-4 s⁻¹ on both by rev-vdW-DF2. Its reaction on SiO₂ has these doubts. Its top is that of an earlier step, on the one way that DFT traced back from its path's start, and another way might be lower."}, {"member": "SiH₃Cl [chlorosilane]", "note": "By r²SCAN+rVV10, on H-terminated Ge the precursor is taken up by reacting (Ge–H* + SiH₃Cl → Ge–SiH₃* + HCl), at under 10^-10 s⁻¹. On H-terminated Ge every H is taken to stay, but some may leave as H₂ at this temperature, and the uptake at the freed atoms, which is left out, could be far faster and so overturn any lead of the other face's. On SiO₂ the precursor is taken up by reacting (O–H* + SiH₃Cl → O–SiH₃* + HCl), at about 10^-4 s⁻¹. Its calculated uptake is at least tenfold faster on SiO₂ by all 5 methods. It's under 10^-4 s⁻¹ on both by all 5 methods.", "r²SCAN+rVV10": -7.7, "rev-vdW-DF2": -5.8, "HSE06-D3(BJ)": -6.3}, {"member": "SiH₃Me [methylsilane]", "note": "By r²SCAN+rVV10, on H-terminated Ge the precursor is taken up by reacting (Ge–H* + SiH₃Me → Ge–SiH₂Me* + H₂), at under 10^-10 s⁻¹. On H-terminated Ge every H is taken to stay, but some may leave as H₂ at this temperature, and the uptake at the freed atoms, which is left out, could be far faster and so overturn any lead of the other face's. On SiO₂ the precursor is taken up by reacting (O–H* + SiH₃Me → O–SiH₂Me* + H₂), at about 10^-9 s⁻¹. Its calculated uptake is at least tenfold faster on SiO₂ by all 5 methods. It's under 10^-4 s⁻¹ on both by all 5 methods.", "r²SCAN+rVV10": -4.7, "rev-vdW-DF2": -2.5, "optB88-vdW": -3.0, "HSE06-D3(BJ)": -3.2, "ωB97M-V": -5.6}, {"member": "SiH₄ [silane]", "note": "By r²SCAN+rVV10, on H-terminated Ge the precursor is taken up by reacting (Ge–H* + SiH₄ → Ge–SiH₃* + H₂), at under 10^-10 s⁻¹. On H-terminated Ge every H is taken to stay, but some may leave as H₂ at this temperature, and the uptake at the freed atoms, which is left out, could be far faster and so overturn any lead of the other face's. On SiO₂ the precursor is taken up by reacting (O–H* + SiH₄ → O–SiH₃* + H₂), at about 10^-10 s⁻¹. Its calculated uptake is at least tenfold faster on SiO₂ by all 5 methods. It's under 10^-4 s⁻¹ on both by all 5 methods.", "r²SCAN+rVV10": -4.2, "rev-vdW-DF2": -1.8, "optB88-vdW": -1.8, "HSE06-D3(BJ)": -2.7, "ωB97M-V": -5.0}, {"member": "Si₂H₆ [disilane]", "note": "By r²SCAN+rVV10, on H-terminated Ge the precursor is taken up by reacting (Ge–H* + Si₂H₆ → Ge–SiH₂(SiH₃)* + H₂), at under 10^-10 s⁻¹. On H-terminated Ge every H is taken to stay, but some may leave as H₂ at this temperature, and the uptake at the freed atoms, which is left out, could be far faster and so overturn any lead of the other face's. On SiO₂ the precursor is taken up by reacting (O–H* + Si₂H₆ → O–SiH₂(SiH₃)* + H₂), at about 10^-10 s⁻¹. Its calculated uptake is at least tenfold faster on SiO₂ by r²SCAN+rVV10, optB88-vdW, HSE06-D3(BJ) and ωB97M-V, but within tenfold on the two by rev-vdW-DF2. It's under 10^-4 s⁻¹ on both by all 5 methods.", "r²SCAN+rVV10": -3.1, "rev-vdW-DF2": -0.4, "optB88-vdW": -1.0, "HSE06-D3(BJ)": -2.2, "ωB97M-V": -4.2}, {"member": "Si₃H₈ [trisilane]", "note": "By r²SCAN+rVV10, on H-terminated Ge the precursor is taken up by reacting (Ge–H* + Si₃H₈ → Ge–SiH(SiH₃)₂* + H₂), at under 10^-10 s⁻¹. On H-terminated Ge every H is taken to stay, but some may leave as H₂ at this temperature, and the uptake at the freed atoms, which is left out, could be far faster and so overturn any lead of the other face's. On SiO₂ the precursor is taken up by reacting (O–H* + Si₃H₈ → O–SiH(SiH₃)₂* + H₂), at about 10^-10 s⁻¹. Its calculated uptake is at least tenfold faster on SiO₂ by r²SCAN+rVV10, optB88-vdW, HSE06-D3(BJ) and ωB97M-V, but within tenfold on the two by rev-vdW-DF2. It's under 10^-4 s⁻¹ on both by all 5 methods.", "r²SCAN+rVV10": -2.9, "rev-vdW-DF2": -0.6, "optB88-vdW": -1.1, "HSE06-D3(BJ)": -1.2, "ωB97M-V": -3.3}, {"member": "SnCl₄ [tin tetrachloride]", "note": "By r²SCAN+rVV10, on H-terminated Ge the precursor is taken up by reacting (Ge–H* + SnCl₄ → Ge–SnCl₃* + HCl), at very roughly 10^-6 s⁻¹, or at about 10^-4 s⁻¹ if the product of another path (Ge–H* + SnCl₄ → Ge–Cl* + SnHCl₃), which can fall back or desorb, is used up at once. On H-terminated Ge the top is approximate, so the rate is rough. On H-terminated Ge every H is taken to stay, but some may leave as H₂ at this temperature, and the uptake at the freed atoms, which is left out, could be far faster and so overturn any lead of the other face's. On SiO₂ the precursor is taken up by reacting (O–H* + SnCl₄ → O–SnCl₃* + HCl), at about 10^0 s⁻¹. On SiO₂ that reaction may have an easier way than the one that is given, so the rate may be too low. Its calculated uptake is at least tenfold faster on SiO₂ by all 4 methods. Its reaction on H-terminated Ge has these doubts. Its top is the highest structure on the lowest way through all that DFT's search calculated, and may be no true saddle. Its reaction on SiO₂ has these doubts. A path with a saddle 0.21 eV lower was passed over, for its poorer product or its other stages."}]}, {"quantity": "the precursor's binding energy on the first clean surface less that on the second, in eV, which is negative where the first binds it more strongly", "methods_and_checks": ["Plane-wave PAW DFT, on periodic slabs. Learned potentials quenched any glass and proposed the poses and paths, and r²SCAN+rVV10 refined the lowest, so it gives the structures, bond lengths and charges. The other functionals' energies are single points on those structures, with hybrids only where the slab has a gap. A lower pose or path may exist, and only a few sorts of first reaction were searched. This method's transition states missed our check against measurements: r²SCAN+rVV10 put 18 of 19, mostly of small molecules on silicon and metals, lower against the gas than experiments do, and was off by 0.38 eV on average (76% of their mean size, or 3.7 decades in a rate at 250 °C), and rev-vdW-DF2 by 0.30 eV (59%). A second check judged r²SCAN+rVV10's mean errors by pass marks that we fixed beforehand. Its measurements are mostly of small molecules, and its desorptions mostly of weakly bound ones, near 200 K. The 55 free-energy barriers to desorption from metals were 22% off, mostly too high, which passes, but is no better than guessing one value for all (rev-vdW-DF2 was 30% off, mostly too low, and misses). Without Au and Ag r²SCAN+rVV10's error is 32%, which would miss. The 31 on bare oxides and graphite were 18% off, which passes (rev-vdW-DF2 was 29% off, and misses). The 20 prefactors of desorption were 1.5 decades off, mostly too high, which only just passes, but is no better than guessing one value for all. The 16 free-energy barriers to a first reaction on metals were 26% off, mostly too low, which misses (rev-vdW-DF2 was 26% off, mostly too low, and misses). The 14 free-energy barriers to a layer's decomposition on metals were 51% off, mostly too high, which misses, and is no better than guessing one value for all (rev-vdW-DF2 was 50% off, and misses). The worst was four times too high, in a perfect layer that left its fragments no free site, and 3 more layers gave no value. The 10 chances that a precursor reacts at a collision were 4.2 decades off, too high in 8, which misses, and is no better than guessing one value for all (rev-vdW-DF2 was 4.0 decades off, too high in 8, and misses). About half of those references are our estimates from the dose that saturates a face, whereas the calculation is for its best site. The 12 chances that H₂ or CH₄ reacts at a collision with a metal were 1.6 decades off, too high in 12, which passes (rev-vdW-DF2 was 1.0 decades off, too high in 10, and passes). The 43 full layers' densities were 27% off, which misses. On metals the outcome was right for 42 of 43 molecules that react on heating, and 18 of 27 that leave whole, which misses. Another 5 of its slowest cases hadn't ended. No rate was checked for a precursor of Mo, Ru or Hf, on a native oxide, or for any precursor on a layer. These are calculated steps on ideal slabs, and no forecast of whether or where a film grows, even where the methods agree. A rule that we built on such steps called 22 of 50 published cases of selective deposition rightly (44%), where always saying “no selectivity” gets 25. Our H-terminated Ge(100) is taken to keep all its H, but a dimer's loss of H₂ costs only 1.3 eV on average in r²SCAN+rVV10. So a hot face has some bare dimers, whose reactions are left out, and can outweigh those that are given."], "members": [{"member": "AsH₃ [arsine]", "r²SCAN+rVV10": 0.2, "rev-vdW-DF2": 0.21, "optB88-vdW": 0.24, "HSE06-D3(BJ)": 0.17, "ωB97M-V": 0.12}, {"member": "BCl₃ [boron trichloride]", "r²SCAN+rVV10": 0.55, "rev-vdW-DF2": 0.43, "optB88-vdW": 0.39, "HSE06-D3(BJ)": 0.45, "ωB97M-V": 0.56}, {"member": "B₂H₆ [diborane]", "r²SCAN+rVV10": 0.18, "rev-vdW-DF2": 0.19, "optB88-vdW": 0.25, "HSE06-D3(BJ)": 0.17, "ωB97M-V": 0.14}, {"member": "GeCl₄ [germanium tetrachloride]", "r²SCAN+rVV10": 0.24, "rev-vdW-DF2": 0.25, "optB88-vdW": 0.35, "HSE06-D3(BJ)": 0.24, "ωB97M-V": 0.16}, {"member": "GeH₄ [germane]", "r²SCAN+rVV10": 0.11, "rev-vdW-DF2": 0.1, "optB88-vdW": 0.16, "HSE06-D3(BJ)": 0.09, "ωB97M-V": 0.08}, {"member": "Ge₂H₆ [digermane]", "r²SCAN+rVV10": 0.15, "rev-vdW-DF2": 0.19, "optB88-vdW": 0.26, "HSE06-D3(BJ)": 0.13, "ωB97M-V": 0.07}, {"member": "HfCl₄ [hafnium tetrachloride]", "r²SCAN+rVV10": 0.77, "rev-vdW-DF2": 0.57, "optB88-vdW": 0.64, "HSE06-D3(BJ)": 0.57, "ωB97M-V": 0.76}, {"member": "Mo(CO)₆ [hexacarbonylmolybdenum]", "r²SCAN+rVV10": 0.31, "rev-vdW-DF2": 0.28, "optB88-vdW": 0.41, "HSE06-D3(BJ)": 0.29, "ωB97M-V": 0.25}, {"member": "MoCl₅ [molybdenum pentachloride]", "note": "Its binding on H-terminated Ge has these doubts. In r²SCAN+rVV10 both the bound molecule and the face have gained spin, so an electron has probably moved between them, and the binding includes that. D3's coefficients for Mo switch near these structures, by a step of about 0.09 eV for each such atom, so HSE06-D3(BJ)'s values are less sure.", "r²SCAN+rVV10": 0.16, "rev-vdW-DF2": 0.04, "optB88-vdW": 0.11, "HSE06-D3(BJ)": 0.08}, {"member": "MoOCl₄ [tetrachlorooxomolybdenum]", "note": "Its binding on H-terminated Ge has these doubts. In r²SCAN+rVV10 both the bound molecule and the face have gained spin, so an electron has probably moved between them, and the binding includes that. D3's coefficients for Mo switch near these structures, by a step of about 0.10 eV for each such atom, so HSE06-D3(BJ)'s values are less sure.", "r²SCAN+rVV10": -0.02, "rev-vdW-DF2": -0.14, "optB88-vdW": -0.18, "HSE06-D3(BJ)": -0.22}, {"member": "PCl₃ [phosphorus trichloride]", "r²SCAN+rVV10": 0.29, "rev-vdW-DF2": 0.3, "optB88-vdW": 0.41, "HSE06-D3(BJ)": 0.28, "ωB97M-V": 0.25}, {"member": "PH₂(tBu) [(tert-butyl)phosphine]", "r²SCAN+rVV10": 0.51, "rev-vdW-DF2": 0.49, "optB88-vdW": 0.59, "HSE06-D3(BJ)": 0.5, "ωB97M-V": 0.4}, {"member": "PH₃ [phosphine]", "r²SCAN+rVV10": 0.25, "rev-vdW-DF2": 0.26, "optB88-vdW": 0.29, "HSE06-D3(BJ)": 0.22, "ωB97M-V": 0.16}, {"member": "Ru(tmm)(CO)₃ [tricarbonyl(trimethylenemethane)ruthenium]", "r²SCAN+rVV10": 0.42, "rev-vdW-DF2": 0.38, "optB88-vdW": 0.54, "HSE06-D3(BJ)": 0.39, "ωB97M-V": 0.37}, {"member": "RuO₄ [ruthenium tetroxide]", "note": "Its binding on H-terminated Ge has these doubts. In r²SCAN+rVV10 the bound molecule closes the slab's gap, so part of an electron has probably moved between them, and the binding may depend more than usual on the cell and the functional.", "r²SCAN+rVV10": 0.04, "rev-vdW-DF2": -0.01, "optB88-vdW": 0.05, "HSE06-D3(BJ)": 0.15}, {"member": "SiCl₄ [silicon tetrachloride]", "r²SCAN+rVV10": 0.25, "rev-vdW-DF2": 0.26, "optB88-vdW": 0.36, "HSE06-D3(BJ)": 0.25, "ωB97M-V": 0.18}, {"member": "SiHCl₃ [trichlorosilane]", "r²SCAN+rVV10": 0.31, "rev-vdW-DF2": 0.31, "optB88-vdW": 0.42, "HSE06-D3(BJ)": 0.31, "ωB97M-V": 0.25}, {"member": "SiH₃Cl [chlorosilane]", "r²SCAN+rVV10": 0.28, "rev-vdW-DF2": 0.27, "optB88-vdW": 0.34, "HSE06-D3(BJ)": 0.24, "ωB97M-V": 0.25}, {"member": "SiH₃Me [methylsilane]", "r²SCAN+rVV10": 0.23, "rev-vdW-DF2": 0.24, "optB88-vdW": 0.33, "HSE06-D3(BJ)": 0.22, "ωB97M-V": 0.19}, {"member": "SiH₄ [silane]", "r²SCAN+rVV10": 0.12, "rev-vdW-DF2": 0.12, "optB88-vdW": 0.18, "HSE06-D3(BJ)": 0.09, "ωB97M-V": 0.09}, {"member": "Si₂H₆ [disilane]", "r²SCAN+rVV10": 0.14, "rev-vdW-DF2": 0.17, "optB88-vdW": 0.25, "HSE06-D3(BJ)": 0.1, "ωB97M-V": 0.05}, {"member": "Si₃H₈ [trisilane]", "r²SCAN+rVV10": 0.19, "rev-vdW-DF2": 0.21, "optB88-vdW": 0.32, "HSE06-D3(BJ)": 0.15, "ωB97M-V": 0.11}, {"member": "SnCl₄ [tin tetrachloride]", "r²SCAN+rVV10": 0.25, "rev-vdW-DF2": 0.23, "optB88-vdW": 0.34, "HSE06-D3(BJ)": 0.19}], "agreement": {"margin": 0.05, "all methods": {"on_each_member's_sign": {"agree": 19, "disagree": 0, "too_close_to_tell": 4}, "on_each_pair's_order": {"agree": 154, "disagree": 5, "too_close_to_tell": 94}}, "rev-vdW-DF2 against r²SCAN+rVV10": {"on_each_member's_sign": {"agree": 20, "disagree": 0, "too_close_to_tell": 3}, "on_each_pair's_order": {"agree": 182, "disagree": 0, "too_close_to_tell": 71}, "mean_difference": -0.0252, "mean_absolute_difference_as_percent_of_the_mean_size": 15.1, "mean_absolute_difference_in_changes_between_members_as_percent_of_their_mean_size": 32.7}, "optB88-vdW against r²SCAN+rVV10": {"on_each_member's_sign": {"agree": 21, "disagree": 0, "too_close_to_tell": 2}, "on_each_pair's_order": {"agree": 179, "disagree": 1, "too_close_to_tell": 73}, "mean_difference": 0.0487, "mean_absolute_difference_as_percent_of_the_mean_size": 35.5, "mean_absolute_difference_in_changes_between_members_as_percent_of_their_mean_size": 49.2}, "HSE06-D3(BJ) against r²SCAN+rVV10": {"on_each_member's_sign": {"agree": 21, "disagree": 0, "too_close_to_tell": 2}, "on_each_pair's_order": {"agree": 184, "disagree": 3, "too_close_to_tell": 66}, "mean_difference": -0.0378, "mean_absolute_difference_as_percent_of_the_mean_size": 18.3, "mean_absolute_difference_in_changes_between_members_as_percent_of_their_mean_size": 33.5}, "ωB97M-V against r²SCAN+rVV10": {"on_each_member's_sign": {"agree": 18, "disagree": 0, "too_close_to_tell": 1}, "on_each_pair's_order": {"agree": 120, "disagree": 0, "too_close_to_tell": 51}, "mean_difference": -0.0558, "mean_absolute_difference_as_percent_of_the_mean_size": 19.6, "mean_absolute_difference_in_changes_between_members_as_percent_of_their_mean_size": 20.1}}}]}